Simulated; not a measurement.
{"formula": "La6RhZn5", "space_group": "Immm", "property": "relaxed structure and formation energy", "method": {"name": "r²SCAN", "program": "dft", "known_error": "On alloys and other crystals with few anions or none in our tests, it missed measured formation enthalpies by 0.05 eV per atom and volumes by 1.5% on average. Its competing phases and elements may have used any of our builds. Put on one zero, their energies agreed within 0.13 meV per atom in nine of ten, but about one magnetic run in fifty ended in another state."}, "notes": ["A learned potential took the relaxation's first steps, and DFT finished it. No distortion of lower symmetry was looked for, except any that an order of spins or orbitals brings, so the crystal may be unstable against one.", "The hull is built from a list of measured and predicted phases of these elements, in the same method. Most of those were relaxed by a learned potential and then loosely by DFT, which in a few left the potential's cell as it was.", "In our tests the cohesive energies of 22 transition metals missed by 0.4 eV per atom on average, and a compound carries its elements' errors in proportion.", "The states at the Fermi level are averaged over about 0.1 eV.", "A label such as La1 counts that element's sites, in the structure's order.", "The formation energy is relative to double hcp La, fcc Rh and hcp Zn.", "Our list of phases has no other structure of this formula, so none was compared."], "values": {"formation_energy_eV_per_atom": -0.398, "energy_above_hull_meV_per_atom": 22, "cohesive_energy_eV_per_atom": 3.43, "band_gap_eV": 0.0, "states_at_fermi_level_per_eV_per_atom": 0.69, "unenhanced_sommerfeld_coefficient_mJ_per_K2_per_mol_of_atoms": 1.63, "density_g_per_cm3": 6.78, "volume_Å3_per_atom": 25.79, "magnetic_order": "none", "dimensions_of_bonding": 3, "is_polar": false, "nearest_neighbours_Å": {"La–Rh": 3.07, "La–Zn": 3.16}, "neighbours": {"La1": "2 Rh at 3.17 Å, 6 Zn (2 at 3.28, 2 at 3.34 and 2 at 3.39 Å) and 6 La (1 at 3.54, 4 at 3.63 and 1 at 3.91 Å)", "La2": "1 Rh at 3.07 Å, 7 Zn at 3.16 to 3.28 Å and 6 La at 3.56 to 3.92 Å", "Rh": "8 La (4 at 3.07 and 4 at 3.17 Å) [cube]", "Zn1": "8 La (4 at 3.16 and 4 at 3.28 Å)", "Zn2": "8 La (2 at 3.17, 4 at 3.20 and 2 at 3.39 Å)", "Zn3": "8 La (2 at 3.22, 4 at 3.28 and 2 at 3.34 Å)"}, "shortest_distances_of_other_pairs_Å": {"Zn–Zn": 3.49, "Rh–Zn": 3.72}, "lowest_mixture_of_other_formulas": [{"formula": "LaZn", "space_group": "Pm-3m", "share_of_atoms": 0.389, "formation_energy_eV_per_atom": -0.329, "structure_is_from": "the Materials Project"}, {"formula": "LaZn2", "space_group": "Imma", "share_of_atoms": 0.333, "formation_energy_eV_per_atom": -0.4, "structure_is_from": "the Materials Project"}, {"formula": "La7Rh3", "space_group": "P6_3mc", "share_of_atoms": 0.278, "formation_energy_eV_per_atom": -0.572, "structure_is_from": "the Materials Project"}], "energy_above_that_mixture_meV_per_atom": 22}, "structure": {"cell": {"a": 5.268, "b": 7.443, "c": 15.785}, "sites": [["La", "4g", 0, 0.2376, 0], ["La", "8l", 0, 0.2609, 0.3417], ["Rh", "2b", 0, 0.5, 0.5], ["Zn", "2c", 0.5, 0.5, 0], ["Zn", "4i", 0, 0, 0.1833], ["Zn", "4j", 0.5, 0, 0.3286]], "relaxed_in": "r²SCAN", "before_relaxation": {"source": "a calculated one from the Alexandria database", "space_group": "Immm", "cell": {"a": 5.281, "b": 7.472, "c": 15.804}, "sites": [["La", "4g", 0, 0.2372, 0], ["La", "8l", 0, 0.2602, 0.341], ["Rh", "2b", 0, 0.5, 0.5], ["Zn", "2c", 0.5, 0.5, 0], ["Zn", "4i", 0, 0, 0.1818], ["Zn", "4j", 0.5, 0, 0.3303]]}}, "notes_on_the_results": {"notes": ["The relaxed crystal is itself among the listed phases, one from Alexandria.", "No lower state came from starting with parallel or opposed spins."]}, "run_times": {"relaxation_and_ground_state": ["The learned potential PET-MAD, first guess at the structure, which DFT may not use (12 atoms): 9 s on 4 vCPUs (AMD EPYC).", "r²SCAN single point, 13 runs (12 atoms): from 17 s (120 k-points, light settings) to 49 s (120 k-points, spin-polarised, light settings) on 4 vCPUs (AMD EPYC), summing to 7.6 min.", "r²SCAN single point, 3 runs: from 13 s (12 atoms, 320 k-points) to 26 s (24 atoms, 60 k-points, spin-polarised, light settings) on 16 vCPUs (AMD EPYC), summing to 58 s.", "r²SCAN relaxation (12 atoms, 135 k-points, 4 steps): 13 s on 16 vCPUs (AMD EPYC).", "r²SCAN single point with band energies (12 atoms, 144 k-points, bands at 136 k-points): 22 s on 16 vCPUs (AMD EPYC).", "Together these used 56 vCPU-minutes."]}}